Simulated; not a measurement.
{"formula": "NaScSi2O6", "space_group": "C2/c", "property": "refractive index and optical absorption", "method": {"name": "r²SCAN by independent particles, moved to HSE06's gap, without excitons, local fields, phonons or spin–orbit coupling", "program": "dft", "known_error": "In our tests on 54 crystals with direct gaps over 1.2 eV, it missed the refractive index measured below the gap by 3% on average, while Abbe numbers were about a quarter too high, and absorption near the edge was often only half the measured."}, "notes": ["The onsets share the error of HSE06's gap. In our tests on 19 crystals other than halides to which it gave over 6 eV, HSE06 missed the measured gap, mostly an edge of absorption, by 0.65 eV on average, and was usually too narrow.", "Coordinates of k are in the reciprocal axes of the conventional cell.", "The remaining notes are on the crystal's structure and ground state.", "The gap in r²SCAN is typically 20 to 30% too narrow, by our tests."], "values": {"refractive_index_at_long_wavelengths": 1.67, "electronic_permittivity": 2.78, "refractive_index_at_589_nm": 1.68, "refractive_index_at_589_nm_by_polarisation": {"along c": 1.67, "along b": 1.69, "perpendicular to the bc plane": 1.69}, "birefringence_at_long_wavelengths": 0.024, "birefringence_at_589_nm": 0.026, "abbe_number": 64, "onset_of_direct_absorption_at_1_per_μm_eV": 7.24, "onset_above_band_gap_eV": 0.18, "onset_of_direct_absorption_at_10_per_μm_eV": 7.49, "direct_absorption_at_589_nm_per_μm": 0, "efficiency_of_an_ideal_solar_cell_0.5_μm_thick_by_direct_absorption_percent": 0.0}, "measured": ["The measured refractive index is 1.715, for light polarised along b, on a single crystal (Ito and Frondel, American Mineralogist, 1968). In this crystal's measurements, a, b and c should be those of about 9.84, 9.05 and 5.35 Å. They haven't been renamed to suit the calculated cell, which may name its axes otherwise, as may the papers.", "An index that is measured with visible or near-infrared light lies above its long-wavelength limit, and the more so the nearer the light is to the gap.", "Measured: refractive index 1.683 (at 589 nm, least principal value, optical measurement)."], "structure": {"cell": {"a": 9.862, "b": 9.043, "c": 5.357, "beta": 107.41}, "sites": [["Na", "4e", 0, 0.1985, 0.25], ["Sc", "4e", 0, 0.6041, 0.25], ["Si", "8f", 0.2088, 0.0872, 0.7541], ["O", "8f", 0.1186, 0.4206, 0.1467], ["O", "8f", 0.1403, 0.2482, 0.6918], ["O", "8f", 0.1496, 0.0068, 0.9777]], "relaxed_in": "r²SCAN", "starting_structure": "a measured one from the Crystallography Open Database"}, "ground_state": {"method": "r²SCAN", "program": "dft", "energy_above_hull_meV_per_atom": 0, "magnetic_order": "none"}, "notes_on_the_results": {"notes": ["Every transition is moved up by 1.43 eV, which makes the least direct gap 7.24 eV, as in HSE06. The band gap in HSE06 is 7.07 eV, and without phonons nothing is absorbed between the two.", "The transition across r²SCAN's least direct gap, at a point near k = (0.11, 0, 0.38), is weak: its Kane energy 2|p|²/m is 0.20 eV, as a mean over polarisations. The first transition at that point whose mean Kane energy is 1 eV or more lies 1.23 eV higher.", "Some polarisation reaches 1 per μm at 7.24 eV, and at 7.33 eV all of them do, a spread of 0.09 eV. The first polarisation lies perpendicular to the bc plane and the last at 5° from c, 85° apart.", "Up to 14 eV, the mean ε₂, smoothed, has peaks of 2.1 at 8.1 eV and 3.1 at 13.0 eV."]}, "run_times": {"this_property": ["HSE06 single point with band energies (20 atoms, 24 k-points, bands at 5 k-points): 16 s on 16 vCPUs (AMD EPYC).", "r²SCAN single point with independent-particle optics, 2 runs (20 atoms, 75 k-points): 17 s (1 k-point for the optics, 48 empty bands) and 5.0 min (67 empty bands) on 4 vCPUs (AMD EPYC).", "Together these used 25 vCPU-minutes."]}}